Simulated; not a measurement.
{"subject": "A step of wet etching: the Si–N bond of Si(NH₂)₂(OH)–NHSiH₃, attacked in water by H₃O⁺ (hydrolysis), with 4 further water molecules", "context": "The cluster is a free molecule that stands for one site of silicon nitride, with no lattice to hold it. The etchant is met in acid baths. Clusters and etchants are crossed systematically, so this needn't be a workable etch, and one step's rate isn't a film's etch rate.", "cluster_smiles": "N[Si:1](N)(O)[NH:2][SiH3]", "etchant_smiles": "[OH3+:3]", "numbered_atoms": "1 is the centre, 2 leaves it, and 3 or an atom like it attacks. Protons on N, O, S and halogens are free to move, so the names are of the starting forms.", "total_charge": 1, "method": {"search": "A learned potential (OrbMol-v2), with a correction for the solvent that we fitted to DFT, searched at random for the complexes, intermediates and saddles, with protons passing directly or by way of the other molecules. It kept only paths on which the named etchant breaks the named bond, though a water may bind the centre too, and which leave the cluster's other bonds whole. So an attack by another of the molecules, on another bond or on a capping group may be faster. Most of that search ran on a quicker network that we taught to copy the potential, which then refined the lowest. All structures are closed shells, so no path by way of radicals, or of the solid's own electrons and holes, was searched.", "structures_and_vibrations": "B3LYP-D4 in PySCF, in a C-PCM continuum of water with SMD's radii (but at least 2 Å for metals), then converged the lowest candidates, followed each saddle downhill to both its ends by relaxations in short steps, and gave the vibrations, by differences of its forces. Its basis is def2-SVP on H to F, and def2-TZVP on heavier atoms without the main groups' f functions, with diffuse functions on N, chalcogens and halogens. Every structure, vibration and energy here is from DFT or beyond. ", "energies": "Final energies are single points by PySCF, in the def2-TZVPD basis with density fitting, in SMD's continuum of water at 25 °C, with SMD18's radii for Br and I and at least 2 Å for each metal. Elements past Kr have def2's scalar-relativistic core potentials, and there is no other relativity, no spin–orbit coupling and no counterpoise correction. The second continuum is C-PCM, with 1.2 times the van der Waals radii (1.32 Å for H, and at least 2.4 Å for metals) and no surface tensions. The values in a vacuum are on the same structures. There most ions with two or more negative charges don't bind their last electrons, which only the basis holds in. CCSD(T) is a composite estimate of its basis limit in a vacuum, with ωB97M-V's solvation energy added: Hartree–Fock in quadruple zeta, MP2's correlation extrapolated from triple and quadruple zeta (both by PySCF), and Psi4's DLPNO-CCSD(T) less its local MP2 in triple zeta, with its normal cut-offs, but for a tight one on pairs and looser ones on triples. The bases are jun-cc-pV(n+d)Z for H, B to F and Al to Cl, cc-pwCVnZ for the d block, and aug-cc-pwCVnZ less its highest diffuse shell for the heavier p block, with core potentials from Cu on. The d block's outer cores and the heavier p block's d shells are correlated, and other cores are frozen. On 14 small reactions of ours, the local approximation was 0.014 eV (0.6% of their mean size) from canonical CCSD(T) on average, and at most 0.04 eV (3%), and bound every complex a little too weakly.", "charges_and_bond_orders": "Charges, Wiberg's bond orders (both in intrinsic atomic orbitals) and frontier levels are ωB97M-V's in SMD. Atoms are numbered by their lines in that point's own structure, and angles are in degrees.", "free_energies": "A free energy adds to each method's energy the zero-point and thermal terms of a rigid rotor and harmonic oscillator, with Grimme's free-rotor entropy for soft modes, at 1 mol/L. Each state is the lowest arrangement that was found for it, with no symmetry number or entropy of conformers, so values are for one bond. Changes of conformer and of hydrogen bonds, the moves of protons away from an intermediate's centre or within the reactants' and products' complexes, and a metal's uptake of water are all taken to be fast.", "barriers_and_rates": "The barrier is the largest rise in free energy along the path, from the separate reactants, their complex, or any intermediate that is reached before that rise's top. B3LYP-D4, with estimated thermal terms, judges which minima off the path are so reached. But where such a minimum seemed deep enough to raise the barrier, and its way in lay within about 30 kJ/mol of that top, ωB97M-V at 25 °C settles it for all methods. Every method's barrier is along the path that is lowest by ωB97M-V, which needn't be its own lowest. Rates are Eyring's, with no tunnelling or recrossing. The continuum is that of pure water at 25 °C at every temperature, which is a rough stand-in for a hot or concentrated bath, and its own entropy is counted in the energy. Bringing molecules together costs a gas's entropy here, so a barrier from the separate reactants probably grows too fast with temperature, by roughly 15 kJ/mol in 100 K, and these rates give no reliable activation energy."}, "known_errors": "These calculations missed their check against measurements, in every method. On 31 measured rates of molecules in water, ωB97M-V's barriers are 13 kJ/mol (17%) off on average, which is over a hundredfold in rate. It orders 49 of 53 clearly different pairs of molecules' rates rightly, but its differences are about as far off as the measured ones are large. Against 19 etch rates of Si, Ge and their compounds, each taken as one site's barrier, it's 27 kJ/mol (30%) off, and orders only 16 of 21 clear pairs rightly, so it doesn't predict selectivities. Its 22 activation energies are 30 kJ/mol (51%) too low on average. No molecule tested an oxidation, fluoride's attack on Si, or any bond of Si or Ge but Si–O, and nothing tested HfO₂, ZrO₂, a low-k film or any III–V compound but AlN. For Si–N bonds, ωB97M-V's barriers are 38 kJ/mol (40%) too low on average against six etch rates of silicon nitride, and they wrongly make it faster than silica in dilute HF. Water's own path also runs in such a bath, so a barrier above water's doesn't mean that this etchant slows the step. In our own tests, three new searches in place of the one, with an earlier and less thorough way of following them up, moved 102 barriers by 4 kJ/mol (6%) on average, 13 of them by over 10, and by at most 26. Converging and vibrating the structures again in a triple-zeta basis on every atom moved 21 smaller cases' barriers by 1.2 kJ/mol (1.4%) on average, and by at most 4. The forces leave out the grid's response. Adding it, on a finer grid, moved 34 structures' free energies by 0.3 kJ/mol on average (0.4% of a typical barrier), and by at most 3.", "separate_reactants": {"about": "The zero of every level is the cluster alone at 1 mol/L, and the etchant together with its waters at 1 mol/L, each in the continuum.", "cluster": {"centre": "Si2", "centre's_charge": 1.8, "centre's_neighbours": [{"atoms": "Si2–N5", "group": "NH(Si), which leaves", "length_ang": 1.723, "bond_order": 0.75, "charge": -1.21, "hydrogen_bonds_accepted": 0}, {"atoms": "Si2–N1", "group": "NH₂", "length_ang": 1.705, "bond_order": 0.84, "charge": -1.05, "hydrogen_bonds_accepted": 0, "angle_from_the_leaving_atom": 107}, {"atoms": "Si2–N3", "group": "NH₂", "length_ang": 1.713, "bond_order": 0.81, "charge": -1.06, "hydrogen_bonds_accepted": 0, "angle_from_the_leaving_atom": 121}, {"atoms": "Si2–O4", "group": "OH", "length_ang": 1.667, "bond_order": 0.7, "charge": -0.92, "hydrogen_bonds_accepted": 0, "angle_from_the_leaving_atom": 100}], "highest_filled_eV": -9.376, "lowest_empty_eV": 0.776}, "etchant_with_its_waters": {"molecules": "H₃O⁺ + 4 H₂O", "highest_filled_eV": -11.973}}, "mechanism": "associative: the centre takes a new group, and the bond breaks afterwards", "lowest_path_found": [{"point": "the reactants' complex", "molecules": "Si₂H₁₀N₃O⁺ + 5 H₂O", "free_energy_at_25_C_kJ_per_mol": {"ωB97M-V": -21.6, "PBE0-D3(BJ)": -27.9, "r²SCAN-D4": -24.3, "LC-ωPBE-D3(BJ)": -23.6, "ωB97M-V in C-PCM": -26.8}, "energy_without_thermal_terms_by_ωB97M-V_kJ_per_mol": -85.4, "centre": "Si2", "centre's_charge": 1.82, "centre's_neighbours": [{"atoms": "Si2–N5", "group": "NH(Si), which leaves", "length_ang": 1.693, "bond_order": 0.84, "charge": -1.19, "hydrogen_bonds_accepted": 0}, {"atoms": "Si2–N1", "group": "NH₃", "length_ang": 1.832, "bond_order": 0.55, "charge": -0.81, "hydrogen_bonds_accepted": 0, "angle_from_the_leaving_atom": 111}, {"atoms": "Si2–N3", "group": "NH₂", "length_ang": 1.687, "bond_order": 0.88, "charge": -1.04, "hydrogen_bonds_accepted": 0, "angle_from_the_leaving_atom": 110}, {"atoms": "Si2–O4", "group": "OH", "length_ang": 1.632, "bond_order": 0.77, "charge": -0.9, "hydrogen_bonds_accepted": 1, "angle_from_the_leaving_atom": 107}]}, {"point": "saddle 1", "what": "Between the two ends of its descents, Si2–O9 forms.", "unstable_mode_per_cm": "139i", "that_mode_mostly_changes": ["Si2–O9"], "free_energy_at_25_C_kJ_per_mol": {"ωB97M-V": -4.3, "PBE0-D3(BJ)": -3.0, "r²SCAN-D4": -3.0, "LC-ωPBE-D3(BJ)": -5.5, "ωB97M-V in C-PCM": -4.5}, "energy_without_thermal_terms_by_ωB97M-V_kJ_per_mol": -74.4, "centre": "Si2", "centre's_charge": 1.8, "centre's_neighbours": [{"atoms": "Si2–N5", "group": "NH(Si), which leaves", "length_ang": 1.705, "bond_order": 0.78, "charge": -1.2, "hydrogen_bonds_accepted": 0}, {"atoms": "Si2–N1", "group": "NH₃", "length_ang": 1.871, "bond_order": 0.53, "charge": -0.78, "hydrogen_bonds_accepted": 0, "angle_from_the_leaving_atom": 100}, {"atoms": "Si2–N3", "group": "NH₂", "length_ang": 1.716, "bond_order": 0.82, "charge": -1.01, "hydrogen_bonds_accepted": 1, "angle_from_the_leaving_atom": 117}, {"atoms": "Si2–O4", "group": "OH", "length_ang": 1.643, "bond_order": 0.77, "charge": -0.89, "hydrogen_bonds_accepted": 0, "angle_from_the_leaving_atom": 115}, {"atoms": "Si2–O9", "group": "OH₂", "length_ang": 2.388, "bond_order": 0.18, "charge": -0.75, "hydrogen_bonds_accepted": 0, "angle_from_the_leaving_atom": 84}]}, {"point": "intermediate 1", "what": "an adduct", "molecules": "Si₂H₁₂N₃O₂⁺ + 4 H₂O", "free_energy_at_25_C_kJ_per_mol": {"ωB97M-V": -21.6, "PBE0-D3(BJ)": -23.3, "r²SCAN-D4": -24.7, "LC-ωPBE-D3(BJ)": -25.9, "ωB97M-V in C-PCM": -24.1}, "energy_without_thermal_terms_by_ωB97M-V_kJ_per_mol": -95.9, "centre": "Si2", "centre's_charge": 1.77, "centre's_neighbours": [{"atoms": "Si2–N5", "group": "NH(Si), which leaves", "length_ang": 1.727, "bond_order": 0.77, "charge": -1.19, "hydrogen_bonds_accepted": 0}, {"atoms": "Si2–N1", "group": "NH₃", "length_ang": 1.96, "bond_order": 0.45, "charge": -0.76, "hydrogen_bonds_accepted": 0, "angle_from_the_leaving_atom": 92}, {"atoms": "Si2–N3", "group": "NH₂", "length_ang": 1.74, "bond_order": 0.76, "charge": -1.01, "hydrogen_bonds_accepted": 1, "angle_from_the_leaving_atom": 119}, {"atoms": "Si2–O4", "group": "OH", "length_ang": 1.663, "bond_order": 0.73, "charge": -0.92, "hydrogen_bonds_accepted": 0, "angle_from_the_leaving_atom": 119}, {"atoms": "Si2–O9", "group": "OH₂", "length_ang": 1.9, "bond_order": 0.41, "charge": -0.71, "hydrogen_bonds_accepted": 0, "angle_from_the_leaving_atom": 89}], "imaginary_modes_counted_as_real_per_cm": ["33i"]}, {"point": "saddle 2", "what": "Between the two ends of its descents, H27 moves from O9 to O8.", "unstable_mode_per_cm": "267i", "that_mode_mostly_changes": ["O9–H27", "O8–H27"], "free_energy_at_25_C_kJ_per_mol": {"ωB97M-V": -15.3, "PBE0-D3(BJ)": -19.7, "r²SCAN-D4": -24.0, "LC-ωPBE-D3(BJ)": -20.5, "ωB97M-V in C-PCM": -15.9}, "energy_without_thermal_terms_by_ωB97M-V_kJ_per_mol": -83.0, "note": "By ωB97M-V, with the thermal terms, it lies under a neighbouring minimum, and so is no barrier from that side.", "centre": "Si2", "centre's_charge": 1.77, "centre's_neighbours": [{"atoms": "Si2–N5", "group": "NH(Si), which leaves", "length_ang": 1.736, "bond_order": 0.75, "charge": -1.19, "hydrogen_bonds_accepted": 0}, {"atoms": "Si2–N1", "group": "NH₃", "length_ang": 2.015, "bond_order": 0.41, "charge": -0.77, "hydrogen_bonds_accepted": 0, "angle_from_the_leaving_atom": 89}, {"atoms": "Si2–N3", "group": "NH₂", "length_ang": 1.753, "bond_order": 0.74, "charge": -1.01, "hydrogen_bonds_accepted": 1, "angle_from_the_leaving_atom": 120}, {"atoms": "Si2–O4", "group": "OH", "length_ang": 1.675, "bond_order": 0.72, "charge": -0.93, "hydrogen_bonds_accepted": 0, "angle_from_the_leaving_atom": 119}, {"atoms": "Si2–O9", "group": "OH", "length_ang": 1.799, "bond_order": 0.5, "charge": -0.81, "hydrogen_bonds_accepted": 1, "angle_from_the_leaving_atom": 91}], "other_changing_bonds": [{"atoms": "O8–H27", "length_ang": 1.138, "bond_order": 0.49}, {"atoms": "O9–H27", "length_ang": 1.29, "bond_order": 0.34}]}, {"point": "intermediate 2", "what": "an adduct", "molecules": "Si₂H₁₁N₃O₂ + H₃O⁺ + 3 H₂O", "free_energy_at_25_C_kJ_per_mol": {"ωB97M-V": -7.6, "PBE0-D3(BJ)": -14.6, "r²SCAN-D4": -20.7, "LC-ωPBE-D3(BJ)": -12.8, "ωB97M-V in C-PCM": -5.7}, "energy_without_thermal_terms_by_ωB97M-V_kJ_per_mol": -81.9, "centre": "Si2", "centre's_charge": 1.76, "centre's_neighbours": [{"atoms": "Si2–N5", "group": "NH(Si), which leaves", "length_ang": 1.737, "bond_order": 0.76, "charge": -1.18, "hydrogen_bonds_accepted": 0}, {"atoms": "Si2–N1", "group": "NH₃", "length_ang": 2.009, "bond_order": 0.41, "charge": -0.76, "hydrogen_bonds_accepted": 0, "angle_from_the_leaving_atom": 90}, {"atoms": "Si2–N3", "group": "NH₂", "length_ang": 1.751, "bond_order": 0.73, "charge": -1.01, "hydrogen_bonds_accepted": 1, "angle_from_the_leaving_atom": 123}, {"atoms": "Si2–O4", "group": "OH", "length_ang": 1.671, "bond_order": 0.72, "charge": -0.93, "hydrogen_bonds_accepted": 0, "angle_from_the_leaving_atom": 119}, {"atoms": "Si2–O9", "group": "OH", "length_ang": 1.807, "bond_order": 0.5, "charge": -0.81, "hydrogen_bonds_accepted": 1, "angle_from_the_leaving_atom": 92}], "imaginary_modes_counted_as_real_per_cm": ["41i"]}, {"point": "saddle 3", "what": "Between the two ends of its descents, H23 moves from O11 to N3 and H31 moves from O8 to O11.", "unstable_mode_per_cm": "666i", "that_mode_mostly_changes": ["O8–H31", "O11–H31"], "free_energy_at_25_C_kJ_per_mol": {"ωB97M-V": -9.9, "PBE0-D3(BJ)": -19.3, "r²SCAN-D4": -26.6, "LC-ωPBE-D3(BJ)": -16.0, "ωB97M-V in C-PCM": -9.6}, "energy_without_thermal_terms_by_ωB97M-V_kJ_per_mol": -83.0, "note": "By ωB97M-V, with the thermal terms, it lies under a neighbouring minimum, and so is no barrier from that side.", "centre": "Si2", "centre's_charge": 1.77, "centre's_neighbours": [{"atoms": "Si2–N5", "group": "NH(Si), which leaves", "length_ang": 1.736, "bond_order": 0.76, "charge": -1.18, "hydrogen_bonds_accepted": 0}, {"atoms": "Si2–N1", "group": "NH₃", "length_ang": 2.041, "bond_order": 0.39, "charge": -0.77, "hydrogen_bonds_accepted": 0, "angle_from_the_leaving_atom": 88}, {"atoms": "Si2–N3", "group": "NH₂", "length_ang": 1.774, "bond_order": 0.68, "charge": -0.97, "hydrogen_bonds_accepted": 1, "angle_from_the_leaving_atom": 122}, {"atoms": "Si2–O4", "group": "OH", "length_ang": 1.674, "bond_order": 0.72, "charge": -0.93, "hydrogen_bonds_accepted": 0, "angle_from_the_leaving_atom": 121}, {"atoms": "Si2–O9", "group": "OH", "length_ang": 1.757, "bond_order": 0.56, "charge": -0.88, "hydrogen_bonds_accepted": 1, "angle_from_the_leaving_atom": 94}], "other_changing_bonds": [{"atoms": "N3–H23", "length_ang": 1.561, "bond_order": 0.23}, {"atoms": "O8–H31", "length_ang": 1.218, "bond_order": 0.41}, {"atoms": "O11–H23", "length_ang": 1.06, "bond_order": 0.61}, {"atoms": "O11–H31", "length_ang": 1.203, "bond_order": 0.43}]}, {"point": "intermediate 3", "what": "an adduct", "molecules": "Si₂H₁₂N₃O₂⁺ + 4 H₂O", "free_energy_at_25_C_kJ_per_mol": {"ωB97M-V": -68.3, "PBE0-D3(BJ)": -70.1, "r²SCAN-D4": -73.6, "LC-ωPBE-D3(BJ)": -72.7, "ωB97M-V in C-PCM": -66.8}, "energy_without_thermal_terms_by_ωB97M-V_kJ_per_mol": -154.3, "centre": "Si2", "centre's_charge": 1.79, "centre's_neighbours": [{"atoms": "Si2–N5", "group": "NH(Si), which leaves", "length_ang": 1.744, "bond_order": 0.74, "charge": -1.18, "hydrogen_bonds_accepted": 1}, {"atoms": "Si2–N1", "group": "NH₃", "length_ang": 1.956, "bond_order": 0.46, "charge": -0.76, "hydrogen_bonds_accepted": 0, "angle_from_the_leaving_atom": 93}, {"atoms": "Si2–N3", "group": "NH₃", "length_ang": 1.974, "bond_order": 0.45, "charge": -0.76, "hydrogen_bonds_accepted": 0, "angle_from_the_leaving_atom": 91}, {"atoms": "Si2–O4", "group": "OH", "length_ang": 1.664, "bond_order": 0.73, "charge": -0.91, "hydrogen_bonds_accepted": 0, "angle_from_the_leaving_atom": 120}, {"atoms": "Si2–O11", "group": "OH", "length_ang": 1.658, "bond_order": 0.73, "charge": -0.9, "hydrogen_bonds_accepted": 1, "angle_from_the_leaving_atom": 120}]}, {"point": "saddle 4", "what": "Between the two ends of its descents, Si2–O9 forms.", "unstable_mode_per_cm": "86i", "that_mode_mostly_changes": ["Si2–O9"], "free_energy_at_25_C_kJ_per_mol": {"ωB97M-V": -18.8, "PBE0-D3(BJ)": -13.7, "r²SCAN-D4": -19.9, "LC-ωPBE-D3(BJ)": -20.6, "ωB97M-V in C-PCM": -18.2}, "energy_without_thermal_terms_by_ωB97M-V_kJ_per_mol": -98.4, "centre": "Si2", "centre's_charge": 1.79, "centre's_neighbours": [{"atoms": "Si2–N5", "group": "NH(Si), which leaves", "length_ang": 1.773, "bond_order": 0.69, "charge": -1.17, "hydrogen_bonds_accepted": 1}, {"atoms": "Si2–N1", "group": "NH₃", "length_ang": 1.948, "bond_order": 0.45, "charge": -0.75, "hydrogen_bonds_accepted": 0, "angle_from_the_leaving_atom": 90}, {"atoms": "Si2–N3", "group": "NH₃", "length_ang": 1.96, "bond_order": 0.46, "charge": -0.76, "hydrogen_bonds_accepted": 0, "angle_from_the_leaving_atom": 90}, {"atoms": "Si2–O4", "group": "OH", "length_ang": 1.668, "bond_order": 0.69, "charge": -0.92, "hydrogen_bonds_accepted": 0, "angle_from_the_leaving_atom": 101}, {"atoms": "Si2–O9", "group": "OH₂", "length_ang": 2.649, "bond_order": 0.11, "charge": -0.79, "hydrogen_bonds_accepted": 0, "angle_from_the_leaving_atom": 77}, {"atoms": "Si2–O11", "group": "OH", "length_ang": 1.695, "bond_order": 0.69, "charge": -0.87, "hydrogen_bonds_accepted": 1, "angle_from_the_leaving_atom": 152}]}, {"point": "intermediate 4", "what": "an adduct", "molecules": "Si₂H₁₄N₃O₃⁺ + 3 H₂O", "free_energy_at_25_C_kJ_per_mol": {"ωB97M-V": -33.0, "PBE0-D3(BJ)": -31.5, "r²SCAN-D4": -38.4, "LC-ωPBE-D3(BJ)": -38.9, "ωB97M-V in C-PCM": -32.7}, "energy_without_thermal_terms_by_ωB97M-V_kJ_per_mol": -118.7, "centre": "Si2", "centre's_charge": 1.76, "centre's_neighbours": [{"atoms": "Si2–N5", "group": "NH(Si), which leaves", "length_ang": 1.811, "bond_order": 0.64, "charge": -1.16, "hydrogen_bonds_accepted": 1}, {"atoms": "Si2–N1", "group": "NH₃", "length_ang": 1.965, "bond_order": 0.44, "charge": -0.75, "hydrogen_bonds_accepted": 0, "angle_from_the_leaving_atom": 92}, {"atoms": "Si2–N3", "group": "NH₃", "length_ang": 1.978, "bond_order": 0.44, "charge": -0.75, "hydrogen_bonds_accepted": 0, "angle_from_the_leaving_atom": 90}, {"atoms": "Si2–O4", "group": "OH", "length_ang": 1.718, "bond_order": 0.62, "charge": -0.93, "hydrogen_bonds_accepted": 0, "angle_from_the_leaving_atom": 92}, {"atoms": "Si2–O9", "group": "OH₂", "length_ang": 1.899, "bond_order": 0.42, "charge": -0.71, "hydrogen_bonds_accepted": 0, "angle_from_the_leaving_atom": 87}, {"atoms": "Si2–O11", "group": "OH", "length_ang": 1.755, "bond_order": 0.59, "charge": -0.9, "hydrogen_bonds_accepted": 1, "angle_from_the_leaving_atom": 172}]}, {"point": "saddle 5", "what": "Between the two ends of its descents, H27 moves from O10 to O8, H28 moves from O8 to N5 and H29 moves from O4 to O10.", "unstable_mode_per_cm": "713i", "that_mode_mostly_changes": ["O10–H27", "O8–H27"], "free_energy_at_25_C_kJ_per_mol": {"ωB97M-V": -4.0, "PBE0-D3(BJ)": -11.4, "r²SCAN-D4": -23.4, "LC-ωPBE-D3(BJ)": -13.2, "ωB97M-V in C-PCM": -3.4}, "energy_without_thermal_terms_by_ωB97M-V_kJ_per_mol": -85.0, "centre": "Si2", "centre's_charge": 1.76, "centre's_neighbours": [{"atoms": "Si2–N5", "group": "NH(Si), which leaves", "length_ang": 1.854, "bond_order": 0.59, "charge": -1.11, "hydrogen_bonds_accepted": 1}, {"atoms": "Si2–N1", "group": "NH₃", "length_ang": 2.046, "bond_order": 0.4, "charge": -0.75, "hydrogen_bonds_accepted": 0, "angle_from_the_leaving_atom": 91}, {"atoms": "Si2–N3", "group": "NH₃", "length_ang": 2.023, "bond_order": 0.41, "charge": -0.76, "hydrogen_bonds_accepted": 0, "angle_from_the_leaving_atom": 173}, {"atoms": "Si2–O4", "group": "OH", "length_ang": 1.755, "bond_order": 0.56, "charge": -0.88, "hydrogen_bonds_accepted": 1, "angle_from_the_leaving_atom": 99}, {"atoms": "Si2–O9", "group": "OH", "length_ang": 1.752, "bond_order": 0.57, "charge": -0.87, "hydrogen_bonds_accepted": 1, "angle_from_the_leaving_atom": 89}, {"atoms": "Si2–O11", "group": "OH", "length_ang": 1.741, "bond_order": 0.61, "charge": -0.95, "hydrogen_bonds_accepted": 0, "angle_from_the_leaving_atom": 95}], "other_changing_bonds": [{"atoms": "N5–H28", "length_ang": 1.538, "bond_order": 0.24}, {"atoms": "O8–H27", "length_ang": 1.168, "bond_order": 0.46}, {"atoms": "O8–H28", "length_ang": 1.076, "bond_order": 0.59}, {"atoms": "O10–H27", "length_ang": 1.257, "bond_order": 0.38}]}, {"point": "intermediate 5", "what": "an adduct", "molecules": "Si₂H₁₄N₃O₃⁺ + 3 H₂O", "free_energy_at_25_C_kJ_per_mol": {"ωB97M-V": -75.1, "PBE0-D3(BJ)": -71.0, "r²SCAN-D4": -76.4, "LC-ωPBE-D3(BJ)": -82.1, "ωB97M-V in C-PCM": -73.9}, "energy_without_thermal_terms_by_ωB97M-V_kJ_per_mol": -164.9, "centre": "Si2", "centre's_charge": 1.77, "centre's_neighbours": [{"atoms": "Si2–N5", "group": "NH₂(Si), which leaves", "length_ang": 1.99, "bond_order": 0.42, "charge": -0.92, "hydrogen_bonds_accepted": 0}, {"atoms": "Si2–N1", "group": "NH₃", "length_ang": 1.971, "bond_order": 0.44, "charge": -0.76, "hydrogen_bonds_accepted": 0, "angle_from_the_leaving_atom": 176}, {"atoms": "Si2–N3", "group": "NH₃", "length_ang": 1.948, "bond_order": 0.47, "charge": -0.76, "hydrogen_bonds_accepted": 0, "angle_from_the_leaving_atom": 89}, {"atoms": "Si2–O4", "group": "OH", "length_ang": 1.735, "bond_order": 0.59, "charge": -0.9, "hydrogen_bonds_accepted": 1, "angle_from_the_leaving_atom": 89}, {"atoms": "Si2–O9", "group": "OH", "length_ang": 1.731, "bond_order": 0.62, "charge": -0.95, "hydrogen_bonds_accepted": 0, "angle_from_the_leaving_atom": 90}, {"atoms": "Si2–O11", "group": "OH", "length_ang": 1.742, "bond_order": 0.58, "charge": -0.88, "hydrogen_bonds_accepted": 1, "angle_from_the_leaving_atom": 91}]}, {"point": "saddle 6", "what": "Between the two ends of its descents, Si2–N5 breaks.", "unstable_mode_per_cm": "64i", "that_mode_mostly_changes": ["Si2–N5"], "free_energy_at_25_C_kJ_per_mol": {"ωB97M-V": -52.6, "PBE0-D3(BJ)": -42.9, "r²SCAN-D4": -51.1, "LC-ωPBE-D3(BJ)": -54.4, "ωB97M-V in C-PCM": -45.4}, "energy_without_thermal_terms_by_ωB97M-V_kJ_per_mol": -123.3, "centre": "Si2", "centre's_charge": 1.83, "centre's_neighbours": [{"atoms": "Si2–N5", "group": "NH₂(Si), which leaves", "length_ang": 2.94, "bond_order": 0.07, "charge": -1.01, "hydrogen_bonds_accepted": 0}, {"atoms": "Si2–N1", "group": "NH₃", "length_ang": 1.946, "bond_order": 0.46, "charge": -0.76, "hydrogen_bonds_accepted": 0, "angle_from_the_leaving_atom": 81}, {"atoms": "Si2–N3", "group": "NH₃", "length_ang": 1.912, "bond_order": 0.51, "charge": -0.77, "hydrogen_bonds_accepted": 0, "angle_from_the_leaving_atom": 70}, {"atoms": "Si2–O4", "group": "OH", "length_ang": 1.697, "bond_order": 0.66, "charge": -0.85, "hydrogen_bonds_accepted": 2, "angle_from_the_leaving_atom": 75}, {"atoms": "Si2–O9", "group": "OH", "length_ang": 1.669, "bond_order": 0.71, "charge": -0.92, "hydrogen_bonds_accepted": 0, "angle_from_the_leaving_atom": 168}, {"atoms": "Si2–O11", "group": "OH", "length_ang": 1.694, "bond_order": 0.68, "charge": -0.92, "hydrogen_bonds_accepted": 0, "angle_from_the_leaving_atom": 87}]}, {"point": "the products' complex", "molecules": "SiH₉N₂O₃⁺ + SiH₅N + 3 H₂O", "free_energy_at_25_C_kJ_per_mol": {"ωB97M-V": -111.1, "PBE0-D3(BJ)": -107.5, "r²SCAN-D4": -116.6, "LC-ωPBE-D3(BJ)": -111.9, "ωB97M-V in C-PCM": -114.3}, "energy_without_thermal_terms_by_ωB97M-V_kJ_per_mol": -185.7, "centre": "Si2", "centre's_charge": 1.84, "centre's_neighbours": [{"atoms": "Si2–N5", "group": "NH₂(Si), which leaves", "length_ang": 3.811, "bond_order": 0, "charge": -1.0, "hydrogen_bonds_accepted": 1}, {"atoms": "Si2–N1", "group": "NH₃", "length_ang": 1.975, "bond_order": 0.45, "charge": -0.77, "hydrogen_bonds_accepted": 0}, {"atoms": "Si2–N3", "group": "NH₃", "length_ang": 1.939, "bond_order": 0.45, "charge": -0.76, "hydrogen_bonds_accepted": 0}, {"atoms": "Si2–O4", "group": "OH", "length_ang": 1.652, "bond_order": 0.73, "charge": -0.93, "hydrogen_bonds_accepted": 0}, {"atoms": "Si2–O9", "group": "OH", "length_ang": 1.665, "bond_order": 0.71, "charge": -0.91, "hydrogen_bonds_accepted": 0}, {"atoms": "Si2–O11", "group": "OH", "length_ang": 1.648, "bond_order": 0.75, "charge": -0.93, "hydrogen_bonds_accepted": 0}], "imaginary_modes_counted_as_real_per_cm": ["13i"]}], "another_path": {"mechanism": "associative: the centre takes a new group, and the bond breaks afterwards", "points": ["the reactants' complex", "saddle 1", "intermediate 1", "saddle 2", "intermediate 2", "saddle 3", "intermediate 3", {"point": "saddle 7", "what": "Between the two ends of its descents, H16 moves from O10 to O7 and H27 moves from O11 to O10.", "unstable_mode_per_cm": "600i", "that_mode_mostly_changes": ["O10–H16", "O7–H16"], "free_energy_at_25_C_kJ_per_mol": {"ωB97M-V": -5.1, "PBE0-D3(BJ)": -19.7, "r²SCAN-D4": -29.1, "LC-ωPBE-D3(BJ)": -15.6, "ωB97M-V in C-PCM": -0.4}, "energy_without_thermal_terms_by_ωB97M-V_kJ_per_mol": -82.2, "note": "By ωB97M-V, with the thermal terms, it lies under a neighbouring minimum, and so is no barrier from that side.", "centre": "Si2", "centre's_charge": 1.77, "centre's_neighbours": [{"atoms": "Si2–N5", "group": "NH(Si), which leaves", "length_ang": 1.772, "bond_order": 0.68, "charge": -1.17, "hydrogen_bonds_accepted": 1}, {"atoms": "Si2–N1", "group": "NH₃", "length_ang": 2.021, "bond_order": 0.41, "charge": -0.76, "hydrogen_bonds_accepted": 0, "angle_from_the_leaving_atom": 90}, {"atoms": "Si2–N3", "group": "NH₃", "length_ang": 1.988, "bond_order": 0.42, "charge": -0.76, "hydrogen_bonds_accepted": 0, "angle_from_the_leaving_atom": 91}, {"atoms": "Si2–O4", "group": "OH", "length_ang": 1.673, "bond_order": 0.72, "charge": -0.91, "hydrogen_bonds_accepted": 0, "angle_from_the_leaving_atom": 118}, {"atoms": "Si2–O11", "group": "O", "length_ang": 1.608, "bond_order": 0.89, "charge": -1.06, "hydrogen_bonds_accepted": 2, "angle_from_the_leaving_atom": 120}], "other_changing_bonds": [{"atoms": "O7–H16", "length_ang": 1.157, "bond_order": 0.47}, {"atoms": "O10–H16", "length_ang": 1.274, "bond_order": 0.37}, {"atoms": "O10–H27", "length_ang": 1.067, "bond_order": 0.59}, {"atoms": "O11–H27", "length_ang": 1.426, "bond_order": 0.25}]}, {"point": "intermediate 6", "what": "an adduct", "molecules": "Si₂H₁₁N₃O₂ + H₃O⁺ + 3 H₂O", "free_energy_at_25_C_kJ_per_mol": {"ωB97M-V": 3.2, "PBE0-D3(BJ)": -10.0, "r²SCAN-D4": -17.8, "LC-ωPBE-D3(BJ)": -5.5, "ωB97M-V in C-PCM": 11.6}, "energy_without_thermal_terms_by_ωB97M-V_kJ_per_mol": -84.2, "centre": "Si2", "centre's_charge": 1.77, "centre's_neighbours": [{"atoms": "Si2–N5", "group": "NH(Si), which leaves", "length_ang": 1.783, "bond_order": 0.66, "charge": -1.16, "hydrogen_bonds_accepted": 1}, {"atoms": "Si2–N1", "group": "NH₃", "length_ang": 1.987, "bond_order": 0.42, "charge": -0.75, "hydrogen_bonds_accepted": 0, "angle_from_the_leaving_atom": 90}, {"atoms": "Si2–N3", "group": "NH₃", "length_ang": 2.025, "bond_order": 0.4, "charge": -0.77, "hydrogen_bonds_accepted": 0, "angle_from_the_leaving_atom": 90}, {"atoms": "Si2–O4", "group": "OH", "length_ang": 1.675, "bond_order": 0.71, "charge": -0.91, "hydrogen_bonds_accepted": 0, "angle_from_the_leaving_atom": 117}, {"atoms": "Si2–O11", "group": "O", "length_ang": 1.6, "bond_order": 0.93, "charge": -1.08, "hydrogen_bonds_accepted": 2, "angle_from_the_leaving_atom": 118}]}, {"point": "saddle 8", "what": "Between the two ends of its descents, H29 moves from O7 to N5.", "unstable_mode_per_cm": "937i", "that_mode_mostly_changes": ["N5–H29", "O7–H29"], "free_energy_at_25_C_kJ_per_mol": {"ωB97M-V": 3.3, "PBE0-D3(BJ)": -10.7, "r²SCAN-D4": -19.1, "LC-ωPBE-D3(BJ)": -6.4, "ωB97M-V in C-PCM": 9.7}, "energy_without_thermal_terms_by_ωB97M-V_kJ_per_mol": -77.1, "centre": "Si2", "centre's_charge": 1.77, "centre's_neighbours": [{"atoms": "Si2–N5", "group": "NH(Si), which leaves", "length_ang": 1.821, "bond_order": 0.59, "charge": -1.08, "hydrogen_bonds_accepted": 1}, {"atoms": "Si2–N1", "group": "NH₃", "length_ang": 1.98, "bond_order": 0.42, "charge": -0.76, "hydrogen_bonds_accepted": 0, "angle_from_the_leaving_atom": 90}, {"atoms": "Si2–N3", "group": "NH₃", "length_ang": 2.013, "bond_order": 0.41, "charge": -0.77, "hydrogen_bonds_accepted": 0, "angle_from_the_leaving_atom": 89}, {"atoms": "Si2–O4", "group": "OH", "length_ang": 1.669, "bond_order": 0.72, "charge": -0.91, "hydrogen_bonds_accepted": 0, "angle_from_the_leaving_atom": 116}, {"atoms": "Si2–O11", "group": "O", "length_ang": 1.592, "bond_order": 0.96, "charge": -1.08, "hydrogen_bonds_accepted": 2, "angle_from_the_leaving_atom": 117}], "other_changing_bonds": [{"atoms": "N5–H29", "length_ang": 1.334, "bond_order": 0.39}, {"atoms": "O7–H29", "length_ang": 1.196, "bond_order": 0.45}]}, {"point": "intermediate 7", "what": "an adduct", "molecules": "Si₂H₁₂N₃O₂⁺ + 4 H₂O", "free_energy_at_25_C_kJ_per_mol": {"ωB97M-V": -17.2, "PBE0-D3(BJ)": -22.7, "r²SCAN-D4": -28.2, "LC-ωPBE-D3(BJ)": -22.6, "ωB97M-V in C-PCM": -16.4}, "energy_without_thermal_terms_by_ωB97M-V_kJ_per_mol": -107.0, "centre": "Si2", "centre's_charge": 1.78, "centre's_neighbours": [{"atoms": "Si2–N5", "group": "NH₂(Si), which leaves", "length_ang": 1.998, "bond_order": 0.42, "charge": -0.93, "hydrogen_bonds_accepted": 0}, {"atoms": "Si2–N1", "group": "NH₃", "length_ang": 1.969, "bond_order": 0.45, "charge": -0.77, "hydrogen_bonds_accepted": 0, "angle_from_the_leaving_atom": 174}, {"atoms": "Si2–N3", "group": "NH₃", "length_ang": 1.87, "bond_order": 0.53, "charge": -0.8, "hydrogen_bonds_accepted": 0, "angle_from_the_leaving_atom": 89}, {"atoms": "Si2–O4", "group": "O", "length_ang": 1.584, "bond_order": 0.97, "charge": -1.06, "hydrogen_bonds_accepted": 2, "angle_from_the_leaving_atom": 91}, {"atoms": "Si2–O9", "group": "OH", "length_ang": 1.658, "bond_order": 0.74, "charge": -0.9, "hydrogen_bonds_accepted": 0, "angle_from_the_leaving_atom": 86}]}, {"point": "saddle 9", "what": "Between the two ends of its descents, Si2–N5 breaks.", "unstable_mode_per_cm": "152i", "that_mode_mostly_changes": ["Si2–N5"], "free_energy_at_25_C_kJ_per_mol": {"ωB97M-V": -7.2, "PBE0-D3(BJ)": -10.7, "r²SCAN-D4": -17.6, "LC-ωPBE-D3(BJ)": -8.2, "ωB97M-V in C-PCM": -7.2}, "energy_without_thermal_terms_by_ωB97M-V_kJ_per_mol": -90.8, "centre": "Si2", "centre's_charge": 1.81, "centre's_neighbours": [{"atoms": "Si2–N5", "group": "NH₂(Si), which leaves", "length_ang": 2.511, "bond_order": 0.19, "charge": -0.99, "hydrogen_bonds_accepted": 0}, {"atoms": "Si2–N1", "group": "NH₃", "length_ang": 1.881, "bond_order": 0.51, "charge": -0.78, "hydrogen_bonds_accepted": 0, "angle_from_the_leaving_atom": 173}, {"atoms": "Si2–N3", "group": "NH₃", "length_ang": 1.843, "bond_order": 0.55, "charge": -0.8, "hydrogen_bonds_accepted": 0, "angle_from_the_leaving_atom": 82}, {"atoms": "Si2–O4", "group": "O", "length_ang": 1.563, "bond_order": 1.05, "charge": -1.05, "hydrogen_bonds_accepted": 2, "angle_from_the_leaving_atom": 84}, {"atoms": "Si2–O9", "group": "OH", "length_ang": 1.634, "bond_order": 0.78, "charge": -0.89, "hydrogen_bonds_accepted": 0, "angle_from_the_leaving_atom": 85}]}, "the products' complex"]}, "a_third_path": {"mechanism": "associative: the centre takes a new group, and the bond breaks afterwards", "points": ["the reactants' complex", "saddle 1", "intermediate 1", "saddle 2", "intermediate 2", "saddle 3", "intermediate 3", {"point": "saddle 10", "what": "Between the two ends of its descents, H16 moves from O10 to O7, H28 moves from O11 to O10 and H29 moves from O7 to N5.", "unstable_mode_per_cm": "495i", "that_mode_mostly_changes": ["N5–H29", "O7–H29"], "free_energy_at_25_C_kJ_per_mol": {"ωB97M-V": 4.0, "PBE0-D3(BJ)": -9.6, "r²SCAN-D4": -16.8, "LC-ωPBE-D3(BJ)": -9.1, "ωB97M-V in C-PCM": 19.9}, "energy_without_thermal_terms_by_ωB97M-V_kJ_per_mol": -65.8, "centre": "Si2", "centre's_charge": 1.77, "centre's_neighbours": [{"atoms": "Si2–N5", "group": "NH(Si), which leaves", "length_ang": 1.807, "bond_order": 0.62, "charge": -1.1, "hydrogen_bonds_accepted": 1}, {"atoms": "Si2–N1", "group": "NH₃", "length_ang": 2.015, "bond_order": 0.41, "charge": -0.76, "hydrogen_bonds_accepted": 0, "angle_from_the_leaving_atom": 89}, {"atoms": "Si2–N3", "group": "NH₃", "length_ang": 1.976, "bond_order": 0.43, "charge": -0.76, "hydrogen_bonds_accepted": 0, "angle_from_the_leaving_atom": 91}, {"atoms": "Si2–O4", "group": "OH", "length_ang": 1.668, "bond_order": 0.72, "charge": -0.9, "hydrogen_bonds_accepted": 0, "angle_from_the_leaving_atom": 115}, {"atoms": "Si2–O11", "group": "O", "length_ang": 1.599, "bond_order": 0.92, "charge": -1.03, "hydrogen_bonds_accepted": 3, "angle_from_the_leaving_atom": 118}], "other_changing_bonds": [{"atoms": "N5–H29", "length_ang": 1.424, "bond_order": 0.32}, {"atoms": "O7–H16", "length_ang": 1.047, "bond_order": 0.62}, {"atoms": "O7–H29", "length_ang": 1.131, "bond_order": 0.52}, {"atoms": "O10–H16", "length_ang": 1.487, "bond_order": 0.22}]}, "intermediate 7", "saddle 9", "the products' complex"]}, "net_reaction": {"about": "That bond's reaction with the neutral reagent, between separate molecules in the continuum with no explicit water, each at 1 mol/L but for water, which is pure. Against eight measured equilibria, ωB97M-V's net reactions are 28 kJ/mol (109%) too favourable for the four in which HF replaces a borate's OH, and 6 (47%) off on average for the rest.", "smiles": "N[Si](N)(O)N[SiH3] + O >> N[SiH3] + N[Si](N)(O)O", "free_energy_at_25_C_kJ_per_mol": {"ωB97M-V": -39.7, "PBE0-D3(BJ)": -37.1, "r²SCAN-D4": -42.0, "LC-ωPBE-D3(BJ)": -36.2, "CCSD(T)": -38.1, "ωB97M-V in C-PCM": -42.7}, "energy_without_thermal_terms_by_ωB97M-V_kJ_per_mol": -24.9}, "other_saddles_or_held_points": {"about": "These are the structures' own B3LYP-D4 energies, with no thermal terms, above the reactants' complex. None is on the paths above.", "list": [{"between": ["the products' complex", "an adduct"], "is_a_saddle": false, "energy_kJ_per_mol": 3.7, "changing_bonds_ang": ["Si–N 3.42"]}, {"between": ["intermediate 3", "intermediate 1"], "is_a_saddle": true, "energy_kJ_per_mol": 26.0, "changing_bonds_ang": ["O–H 1.05", "O–H 1.14", "O–H 1.47", "O–H 1.30"]}, {"between": ["intermediate 2", "an adduct"], "is_a_saddle": true, "energy_kJ_per_mol": 30.7, "changing_bonds_ang": ["N–H 1.39", "O–H 1.15"]}, {"between": ["intermediate 3", "an adduct"], "is_a_saddle": true, "energy_kJ_per_mol": 32.9, "changing_bonds_ang": ["N–H 1.15", "O–H 1.18", "O–H 1.44", "O–H 1.25"]}, {"between": ["intermediate 7", "an adduct"], "is_a_saddle": true, "energy_kJ_per_mol": 33.0, "changing_bonds_ang": ["O–H 1.05", "O–H 1.22", "O–H 1.20", "O–H 1.46"]}, {"between": ["an adduct", "an adduct"], "is_a_saddle": true, "energy_kJ_per_mol": 36.2, "changing_bonds_ang": ["N–H 1.23", "O–H 1.32", "O–H 1.30", "O–H 1.12"]}, {"between": ["intermediate 4", "an adduct"], "is_a_saddle": true, "energy_kJ_per_mol": 42.5, "changing_bonds_ang": ["O–H 2.43"]}]}, "starts_in_the_search": 9942, "series": ["Si–NHSiH₃, with NH₂ or OH on the centre, in which what changes is the number of OH groups on the centre", "Si(NH₂)₂(OH)–NHSiH₃ with each etchant"], "structures_ang": {"the separate cluster": ["N -0.468 0.579 2.081", "Si -0.015 0.574 0.437", "N 1.290 1.677 0.331", "O -1.118 1.071 -0.710", "N 0.180 -1.072 -0.034", "Si -0.251 -1.839 -1.521", "H -0.494 1.441 2.620", "H -1.112 -0.114 2.453", "H 1.650 1.953 -0.581", "H 2.042 1.643 1.017", "H -1.260 2.024 -0.802", "H 0.674 -1.667 0.631", "H -1.722 -1.955 -1.709", "H 0.326 -3.207 -1.509", "H 0.279 -1.109 -2.703"], "the reactants' complex": ["N -0.835 0.307 1.024", "Si 0.952 0.605 0.746", "N 1.594 0.412 2.294", "O 1.319 -0.424 -0.467", "N 1.238 2.175 0.183", "Si 1.445 3.643 1.099", "O 0.341 0.440 -2.950", "O -2.009 -2.563 -1.715", "O -2.006 0.179 -1.589", "O 0.289 -2.863 -0.356", "O -0.851 -2.327 2.098", "H -0.995 -0.630 1.467", "H -1.260 1.009 1.641", "H 1.241 -0.290 2.942", "H 2.566 0.642 2.492", "H 1.000 -1.373 -0.439", "H 1.275 2.288 -0.831", "H 0.416 3.734 2.164", "H 1.302 4.778 0.158", "H 2.779 3.717 1.747", "H 0.830 0.140 -2.153", "H 0.685 1.326 -3.138", "H 0.805 -3.634 -0.635", "H -2.005 -2.831 -2.647", "H -2.092 -1.578 -1.728", "H -2.751 0.721 -1.888", "H -1.242 0.403 -2.180", "H -1.366 0.316 0.125", "H -0.524 -2.839 -0.932", "H -1.701 -2.785 2.184", "H -0.440 -2.700 1.284"], "saddle 1": ["N 0.412 -2.714 -0.249", "Si 0.406 -1.024 -1.052", "N -1.299 -0.898 -1.197", "O 1.382 -1.463 -2.298", "N 1.159 -0.111 0.175", "Si 2.532 0.942 0.127", "O -0.870 2.226 1.949", "O -0.792 -2.400 2.321", "O 0.407 1.052 -2.233", "O -0.867 2.905 -0.753", "O -2.190 -0.214 1.464", "H -0.089 -3.432 -0.785", "H 1.371 -3.058 -0.128", "H -1.688 -0.155 -1.774", "H -1.829 -1.758 -1.343", "H -1.352 2.864 2.499", "H 0.686 -0.161 1.080", "H 3.308 0.776 1.382", "H 3.378 0.580 -1.033", "H 2.170 2.379 0.016", "H 0.008 2.158 2.357", "H 1.624 -0.778 -2.938", "H -1.942 -0.388 0.523", "H -1.299 -1.570 2.126", "H -0.075 1.749 -1.709", "H -0.018 -2.683 0.706", "H -0.002 1.058 -3.112", "H -1.806 2.960 -0.988", "H -0.859 2.675 0.205", "H -1.739 0.630 1.684", "H -0.128 -2.144 2.979"], "intermediate 1": ["N -0.805 -0.544 -2.901", "Si 0.054 -0.601 -1.140", "N -1.485 -0.919 -0.392", "O 1.004 -1.835 -1.723", "N 0.598 1.030 -1.293", "Si 1.605 1.950 -0.229", "O 2.727 -2.599 0.404", "O -1.763 1.891 2.696", "O 0.907 -0.679 0.555", "O -0.278 -0.353 2.802", "O -2.595 1.624 0.124", "H -1.546 0.163 -2.975", "H -0.127 -0.339 -3.643", "H -2.223 -1.338 -0.955", "H -1.491 -1.351 0.531", "H 2.619 -3.419 0.911", "H 0.315 1.542 -2.128", "H 1.011 2.167 1.113", "H 2.955 1.359 -0.036", "H 1.780 3.281 -0.870", "H 3.670 -2.376 0.458", "H 1.667 -2.236 -1.130", "H -2.198 0.732 -0.081", "H -0.823 0.482 2.811", "H 1.619 -1.364 0.677", "H -1.231 -1.443 -3.147", "H -2.546 1.861 3.266", "H 0.427 -0.534 1.450", "H 0.372 -0.247 3.514", "H -2.105 2.244 -0.438", "H -2.113 1.851 1.768"], "saddle 2": ["N -1.164 -0.476 -3.097", "Si -0.390 -0.609 -1.241", "N -2.026 -0.651 -0.611", "O 0.340 -2.010 -1.798", "N 0.393 0.920 -1.492", "Si 1.595 1.650 -0.491", "O 1.942 -2.935 0.363", "O -0.703 0.252 2.394", "O 0.300 -0.732 0.416", "O 1.053 1.700 3.742", "O -2.432 1.614 0.956", "H -1.790 0.325 -3.227", "H -0.427 -0.392 -3.803", "H -2.803 -0.817 -1.248", "H -2.159 -1.230 0.218", "H 1.757 -3.742 0.869", "H 0.212 1.427 -2.356", "H 2.763 0.772 -0.221", "H 2.091 2.844 -1.230", "H 1.087 2.128 0.821", "H 2.909 -2.852 0.351", "H 0.923 -2.471 -1.165", "H -2.343 0.892 0.266", "H -0.029 0.798 2.901", "H 0.922 -1.469 0.594", "H -1.701 -1.313 -3.342", "H -0.202 -0.229 1.493", "H 1.652 1.167 4.290", "H 1.633 2.152 3.107", "H -2.033 2.402 0.556", "H -1.372 0.886 1.983"], "intermediate 2": ["N -0.703 -0.417 -2.774", "Si 0.148 -0.493 -0.955", "N -1.379 -1.080 -0.330", "O 0.322 1.158 -1.136", "N 1.374 -1.551 -1.582", "Si 2.489 -2.519 -0.686", "O 0.937 2.841 1.031", "O -1.367 1.998 2.326", "O 0.862 -0.545 0.704", "O -0.382 -0.258 2.787", "O -2.973 1.118 0.337", "H -1.539 0.175 -2.766", "H -0.070 -0.007 -3.467", "H -1.978 -1.611 -0.960", "H -1.348 -1.572 0.563", "H 1.059 3.765 0.758", "H 1.384 -1.734 -2.584", "H 3.491 -1.720 0.068", "H 1.831 -3.430 0.288", "H 3.225 -3.356 -1.671", "H 1.721 2.632 1.565", "H 0.597 1.675 -0.351", "H -2.410 0.340 0.050", "H -0.597 2.425 1.884", "H 1.679 -0.035 0.814", "H -0.989 -1.331 -3.139", "H -0.814 0.700 2.677", "H 0.196 -0.415 1.858", "H 0.236 -0.226 3.537", "H -3.008 1.703 -0.435", "H -1.995 1.769 1.587"], "saddle 3": ["N -0.713 -0.393 -2.779", "Si 0.184 -0.479 -0.947", "N -1.388 -1.010 -0.317", "O 0.371 1.170 -1.173", "N 1.331 -1.597 -1.616", "Si 2.485 -2.524 -0.725", "O 0.892 2.873 1.022", "O -1.364 1.945 2.205", "O 0.882 -0.544 0.664", "O -0.424 -0.384 2.992", "O -2.758 1.097 0.419", "H -1.530 0.225 -2.764", "H -0.077 -0.005 -3.482", "H -1.978 -1.555 -0.946", "H -1.328 -1.521 0.564", "H 0.927 3.809 0.769", "H 1.294 -1.817 -2.609", "H 3.512 -1.695 -0.040", "H 1.875 -3.409 0.302", "H 3.189 -3.392 -1.707", "H 1.681 2.730 1.571", "H 0.637 1.691 -0.388", "H -2.226 0.249 0.071", "H -0.560 2.365 1.799", "H 1.688 -0.024 0.788", "H -1.032 -1.299 -3.136", "H -1.021 1.094 2.624", "H 0.104 -0.508 2.154", "H 0.224 -0.386 3.713", "H -2.802 1.728 -0.319", "H -2.075 1.565 1.292"], "intermediate 3": ["N -0.098 1.116 1.587", "Si 1.180 0.025 0.585", "N 2.529 -0.970 -0.457", "O 2.297 0.447 1.743", "N 0.219 -1.417 0.780", "Si -0.791 -1.941 2.106", "O -1.813 -1.067 -1.393", "O -2.592 1.185 -0.073", "O -0.771 2.989 -0.975", "O 0.101 -0.068 -3.165", "O 1.009 0.974 -0.765", "H -0.166 0.882 2.582", "H -1.054 1.109 1.193", "H 2.976 -1.737 0.057", "H 2.128 -1.382 -1.307", "H -1.237 -0.770 -2.135", "H 0.613 -2.234 0.309", "H -0.128 -1.754 3.424", "H -2.055 -1.167 2.132", "H -1.084 -3.376 1.894", "H -2.429 0.361 -0.603", "H 3.200 0.103 1.687", "H 3.281 -0.350 -0.775", "H -1.568 2.454 -0.741", "H -0.876 3.212 -1.912", "H 0.205 2.096 1.571", "H 0.560 0.286 -2.368", "H 0.700 -0.740 -3.525", "H -1.166 -1.272 -0.684", "H 0.381 1.744 -0.795", "H -3.552 1.261 0.025"], "saddle 4": ["N -0.342 1.069 1.517", "Si 1.015 -0.068 0.704", "N 2.313 -0.957 -0.465", "O 1.541 -0.773 2.121", "N -0.237 -1.224 0.211", "Si -0.632 -2.638 1.147", "O -2.896 -0.105 -0.194", "O 0.731 3.533 -0.814", "O 0.302 0.831 -1.684", "O -2.203 0.325 -2.801", "O 1.869 1.385 0.527", "H -0.892 1.568 0.809", "H 0.062 1.782 2.132", "H 2.136 -0.720 -1.448", "H 3.290 -0.713 -0.270", "H -2.243 -0.507 -3.297", "H -0.259 -1.406 -0.794", "H -1.704 -3.360 0.417", "H 0.499 -3.582 1.349", "H -1.141 -2.228 2.477", "H -3.539 -0.800 0.014", "H 2.081 -0.227 2.711", "H 2.251 -1.977 -0.389", "H -0.022 3.907 -0.333", "H 0.329 1.803 -1.589", "H -1.010 0.530 2.076", "H -0.563 0.635 -2.111", "H -2.592 0.118 -1.916", "H -2.013 -0.493 0.022", "H 2.709 1.372 0.048", "H 1.159 2.919 -0.176"], "intermediate 4": ["N -0.742 1.052 1.318", "Si 0.739 0.081 0.465", "N 2.225 -0.768 -0.526", "O 1.235 -0.615 1.955", "N -0.332 -1.331 0.096", "Si -0.349 -2.783 1.042", "O -3.115 -0.706 0.005", "O 1.694 3.004 -1.595", "O 0.210 0.808 -1.208", "O -2.284 1.026 -1.899", "O 1.704 1.539 0.623", "H -1.417 1.456 0.663", "H -0.390 1.826 1.887", "H 1.988 -0.952 -1.505", "H 3.077 -0.200 -0.533", "H -2.461 0.701 -2.795", "H -0.406 -1.532 -0.904", "H -1.221 -3.756 0.326", "H 0.972 -3.446 1.223", "H -0.939 -2.553 2.383", "H -3.571 -1.505 -0.301", "H 1.590 -0.012 2.621", "H 2.475 -1.669 -0.109", "H 1.221 3.844 -1.490", "H 0.658 1.651 -1.493", "H -1.273 0.438 1.941", "H -0.764 0.859 -1.493", "H -2.739 0.391 -1.288", "H -2.160 -0.972 0.101", "H 2.498 1.437 1.165", "H 1.876 2.686 -0.674"], "saddle 5": ["N -2.367 -0.499 0.995", "Si -0.430 0.154 0.917", "N -0.286 -0.811 2.689", "O 1.246 0.621 1.153", "N -0.715 0.890 -0.761", "Si -1.189 -0.096 -2.125", "O 2.203 -1.984 -1.347", "O 1.436 1.934 -1.806", "O 0.042 -1.343 0.139", "O 3.024 0.491 -0.700", "O -0.958 1.564 1.792", "H -2.990 0.108 0.455", "H -2.745 -0.501 1.947", "H -0.511 -0.176 3.460", "H 0.682 -1.111 2.828", "H 1.901 -2.080 -2.262", "H -1.290 1.734 -0.707", "H -1.778 0.818 -3.143", "H -0.022 -0.762 -2.745", "H -2.214 -1.126 -1.817", "H 2.878 -0.421 -1.074", "H 1.305 1.513 1.522", "H -0.869 -1.644 2.814", "H -0.263 -2.173 0.527", "H 1.562 2.850 -1.510", "H -2.501 -1.444 0.624", "H 2.283 1.270 -1.350", "H 0.551 1.554 -1.326", "H 2.427 0.482 0.125", "H 1.382 -1.770 -0.827", "H -1.795 1.957 1.512"], "intermediate 5": ["N 1.020 2.455 0.749", "Si 0.212 0.928 -0.200", "N -1.452 1.371 0.710", "O 0.531 -0.118 1.148", "N -0.712 -0.578 -1.115", "Si 0.346 -1.701 -2.051", "O 3.381 -0.797 0.728", "O -3.357 -0.861 1.037", "O -0.300 2.006 -1.453", "O -1.120 -2.007 2.128", "O 1.729 0.501 -0.943", "H 0.475 3.319 0.675", "H 1.942 2.664 0.355", "H -1.298 1.579 1.702", "H -2.163 0.617 0.702", "H 2.925 -0.334 -0.019", "H -1.430 -0.189 -1.739", "H 0.924 -0.974 -3.195", "H 1.345 -2.290 -1.144", "H -0.549 -2.771 -2.556", "H 3.474 -1.715 0.432", "H 1.443 -0.456 1.193", "H -1.897 2.195 0.296", "H -3.639 -1.358 0.255", "H 0.130 1.889 -2.311", "H 1.167 2.272 1.747", "H -0.471 -1.340 1.775", "H -0.846 -2.855 1.749", "H -1.237 -1.130 -0.425", "H 2.046 1.069 -1.658", "H -2.617 -1.390 1.427"], "saddle 6": ["N 0.785 -0.849 -1.293", "Si -0.866 0.092 -0.873", "N -1.401 -1.545 -0.042", "O 0.128 1.462 -0.749", "N 0.260 -0.048 1.840", "Si -0.597 1.100 2.823", "O 0.825 -3.187 0.778", "O 1.458 2.283 -3.087", "O -1.360 -0.150 -2.448", "O 2.691 1.463 0.367", "O -2.174 0.926 -0.191", "H 1.354 -0.290 -1.937", "H 0.622 -1.748 -1.757", "H -1.995 -1.383 0.777", "H -0.631 -2.167 0.278", "H 0.819 -3.379 1.729", "H 1.208 0.235 1.579", "H -1.983 0.611 3.014", "H -0.005 1.308 4.176", "H -0.595 2.407 2.127", "H 0.848 -4.059 0.355", "H -0.327 2.232 -0.376", "H -1.963 -2.094 -0.704", "H 0.962 2.025 -2.281", "H -2.193 0.281 -2.686", "H 1.370 -1.043 -0.474", "H 1.806 1.539 -0.052", "H 2.844 2.326 0.779", "H 0.304 -0.998 2.215", "H -3.011 0.456 -0.078", "H 0.815 2.191 -3.806"], "the products' complex": ["N -0.747 -0.782 1.248", "Si -0.870 0.943 0.294", "N -0.943 2.647 -0.628", "O -0.971 0.203 -1.179", "N 2.174 -0.187 -1.700", "Si 3.366 0.847 -0.960", "O -0.995 -2.516 -1.453", "O -3.277 -0.211 3.075", "O 0.630 1.408 0.849", "O 1.389 -2.340 -0.132", "O -2.230 1.381 1.116", "H -0.654 -0.665 2.262", "H -1.579 -1.364 1.107", "H -1.815 2.758 -1.153", "H -0.177 2.754 -1.301", "H -2.612 0.790 1.807", "H 1.203 0.136 -1.694", "H 3.416 0.609 0.502", "H 4.675 0.473 -1.552", "H 3.131 2.297 -1.187", "H -0.902 -2.768 -2.384", "H -0.103 -2.656 -1.054", "H -0.883 3.439 0.019", "H -3.718 -1.004 2.731", "H 1.133 0.816 1.424", "H 0.058 -1.350 0.934", "H 1.808 -1.628 -0.696", "H 2.077 -3.000 0.035", "H 2.401 -0.499 -2.646", "H -1.021 -0.781 -1.266", "H -3.964 0.249 3.582"], "saddle 7": ["N -0.060 1.098 1.540", "Si 1.243 -0.003 0.456", "N 2.607 -1.108 -0.478", "O 2.446 0.299 1.579", "N 0.221 -1.433 0.689", "Si -0.560 -1.983 2.152", "O -1.754 -0.935 -1.256", "O -2.721 1.302 -0.339", "O -0.688 2.904 -1.067", "O -0.109 -0.066 -2.807", "O 1.027 0.928 -0.836", "H -0.119 0.920 2.548", "H -1.014 1.036 1.169", "H 3.013 -1.855 0.095", "H 2.243 -1.544 -1.331", "H -1.020 -0.573 -2.075", "H 0.585 -2.248 0.189", "H 0.319 -1.870 3.346", "H -1.776 -1.174 2.416", "H -0.939 -3.401 1.952", "H -2.222 -0.096 -0.926", "H 2.263 0.893 2.319", "H 3.384 -0.510 -0.773", "H -2.071 1.981 -0.671", "H -0.669 3.174 -1.997", "H 0.204 2.085 1.452", "H 0.479 0.358 -2.023", "H 0.417 -0.772 -3.216", "H -1.137 -1.189 -0.508", "H 0.009 2.178 -0.984", "H -3.600 1.604 -0.615"], "intermediate 6": ["N -0.205 1.135 1.518", "Si 1.156 0.079 0.529", "N 2.632 -1.030 -0.304", "O 2.149 0.416 1.835", "N 0.133 -1.377 0.646", "Si -0.399 -2.154 2.123", "O -1.867 -0.807 -1.109", "O -2.802 1.474 -0.470", "O -0.660 2.922 -1.124", "O -0.145 -0.086 -2.818", "O 1.044 0.981 -0.788", "H -0.299 0.908 2.511", "H -1.141 1.069 1.106", "H 2.983 -1.804 0.271", "H 2.325 -1.440 -1.192", "H -1.236 -0.581 -1.908", "H 0.464 -2.107 0.008", "H 0.730 -2.698 2.923", "H -1.128 -1.168 2.954", "H -1.303 -3.270 1.759", "H -2.310 0.092 -0.848", "H 3.057 0.081 1.830", "H 3.439 -0.442 -0.536", "H -2.083 2.098 -0.781", "H -0.597 3.184 -2.054", "H 0.055 2.125 1.479", "H 0.427 0.327 -2.079", "H 0.377 -0.811 -3.193", "H -1.213 -1.039 -0.358", "H 0.033 2.188 -1.001", "H -3.615 1.737 -0.928"], "saddle 8": ["N -0.214 1.160 1.475", "Si 1.153 0.102 0.509", "N 2.608 -1.044 -0.280", "O 2.092 0.354 1.867", "N 0.062 -1.354 0.568", "Si -0.418 -2.146 2.090", "O -1.854 -0.834 -0.990", "O -2.761 1.551 -0.358", "O -0.633 2.928 -1.249", "O -0.140 -0.108 -2.868", "O 1.078 0.999 -0.804", "H -0.335 0.924 2.463", "H -1.145 1.136 1.043", "H 2.917 -1.839 0.292", "H 2.326 -1.426 -1.189", "H -1.320 -0.639 -1.821", "H 0.450 -2.094 -0.030", "H 0.774 -2.674 2.792", "H -1.106 -1.147 2.935", "H -1.336 -3.252 1.741", "H -2.283 0.046 -0.747", "H 2.987 -0.011 1.895", "H 3.440 -0.475 -0.468", "H -2.074 2.146 -0.769", "H -0.598 3.101 -2.201", "H 0.076 2.142 1.456", "H 0.422 0.305 -2.140", "H 0.397 -0.824 -3.240", "H -1.000 -1.063 -0.184", "H 0.052 2.200 -1.082", "H -3.619 1.833 -0.709"], "intermediate 7": ["N -0.525 1.639 -1.299", "Si 0.664 0.919 0.096", "N -0.681 1.343 1.324", "O 0.690 -0.540 -0.520", "N 1.811 0.344 1.628", "Si 3.235 -0.629 1.074", "O -0.322 -2.473 1.007", "O -2.837 -0.244 -1.526", "O 1.744 2.163 -0.091", "O -0.700 -1.607 -2.456", "O -2.507 -0.772 1.170", "H -0.767 2.633 -1.216", "H -0.081 1.527 -2.217", "H -0.365 1.439 2.295", "H -1.173 2.217 1.104", "H 0.120 -1.800 0.410", "H 2.116 1.151 2.187", "H 4.287 -0.460 2.102", "H 2.818 -2.039 0.998", "H 3.704 -0.102 -0.219", "H 1.262 -0.240 2.272", "H -0.417 -3.270 0.466", "H -0.370 -1.282 -3.307", "H -3.641 -0.285 -2.065", "H -2.165 -0.817 -1.983", "H -1.415 0.580 1.324", "H 1.631 2.790 -0.820", "H -1.416 1.116 -1.360", "H -0.119 -1.166 -1.755", "H -2.751 -0.644 0.224", "H -1.830 -1.489 1.151"], "saddle 9": ["N -0.662 1.692 -1.462", "Si 0.500 1.014 -0.147", "N -0.686 1.358 1.220", "O 0.654 -0.476 -0.592", "N 1.957 0.321 1.776", "Si 3.292 -0.663 1.165", "O -0.335 -2.366 1.033", "O -2.858 -0.201 -1.583", "O 1.552 2.254 -0.312", "O -0.786 -1.709 -2.443", "O -2.545 -0.704 1.132", "H -0.917 2.680 -1.342", "H -0.221 1.623 -2.387", "H -0.252 1.381 2.149", "H -1.170 2.259 1.111", "H 0.102 -1.714 0.417", "H 2.266 1.121 2.339", "H 4.391 -0.740 2.162", "H 2.793 -2.025 0.890", "H 3.825 -0.031 -0.063", "H 1.339 -0.230 2.380", "H -0.396 -3.191 0.529", "H -0.459 -1.469 -3.323", "H -3.652 -0.186 -2.138", "H -2.223 -0.831 -2.016", "H -1.439 0.610 1.253", "H 2.326 2.327 0.264", "H -1.546 1.145 -1.527", "H -0.187 -1.232 -1.797", "H -2.795 -0.594 0.186", "H -1.868 -1.423 1.126"], "saddle 10": ["N -0.647 0.923 1.475", "Si 0.706 -0.084 0.373", "N 2.120 -1.098 -0.563", "O 1.844 0.131 1.574", "N -0.305 -1.572 0.526", "Si -0.359 -2.484 2.050", "O -2.634 -1.105 -0.405", "O 1.788 0.944 -3.165", "O 0.433 3.527 -0.518", "O -1.987 0.877 -1.824", "O 0.438 0.872 -0.881", "H -0.796 0.611 2.440", "H -1.566 0.920 1.021", "H 2.518 -1.869 -0.018", "H 1.801 -1.490 -1.455", "H -2.485 -0.260 -1.005", "H -0.056 -2.236 -0.219", "H 0.966 -3.066 2.365", "H -0.766 -1.548 3.121", "H -1.361 -3.562 1.896", "H -3.267 -0.865 0.294", "H 1.619 0.648 2.359", "H 2.900 -0.473 -0.792", "H 1.449 1.722 -3.632", "H 1.353 3.819 -0.593", "H -0.369 1.908 1.527", "H -2.419 1.710 -1.580", "H -1.031 0.947 -1.483", "H -1.629 -1.310 0.072", "H 0.466 2.540 -0.655", "H 1.277 0.921 -2.305"]}, "run_times": ["search by a learned potential (OrbMol-v2) plus a model of solvation (31 atoms): 1,154 s on 32 vCPUs (AMD EPYC).", "convergence of saddles, with the descents to their ends, by B3LYP-D4 in C-PCM water, in PySCF, 17 runs (31 atoms): 256 to 2,022 s each on 8 vCPUs (AMD EPYC, Intel Xeon).", "relaxation of the lowest candidates by B3LYP-D4 in C-PCM water, in PySCF, 10 runs (31 atoms): 51 to 661 s each on 8 vCPUs (AMD EPYC, Intel Xeon).", "vibrations by B3LYP-D4 in C-PCM water, in PySCF, 19 runs (31 atoms): 601 to 1,216 s each on 32 vCPUs (AMD EPYC, Intel Xeon).", "def2-TZVPD single points in PySCF, in four functionals in SMD water, and in ωB97M-V also in C-PCM and a vacuum, 26 runs (3 to 31 atoms): 18 to 1,451 s each on 4 vCPUs (AMD EPYC, Intel Xeon).", "search by a learned potential (OrbMol-v2) plus a model of solvation, 3 runs (11 to 16 atoms): 59 to 562 s each on 16 vCPUs (AMD EPYC, Intel Xeon).", "relaxation of the lowest candidates by B3LYP-D4 in C-PCM water, in PySCF, 5 runs (3 to 16 atoms): 17 to 186 s each on 4 vCPUs (AMD EPYC).", "vibrations by B3LYP-D4 in C-PCM water, in PySCF (15 atoms): 123 s on 16 vCPUs (AMD EPYC).", "vibrations by B3LYP-D4 in C-PCM water, in PySCF, 4 runs (3 to 16 atoms): 7 to 362 s each on 4 vCPUs (AMD EPYC).", "search by a learned potential (OrbMol-v2) plus a model of solvation, 2 runs (3 to 7 atoms): 10 to 22 s each on 4 vCPUs (AMD EPYC)."]}